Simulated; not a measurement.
{"formula": "CsAgCdF6", "space_group": "Imma", "property": "effective masses", "method": {"name": "r²SCAN without spin–orbit coupling or phonons, as the bare bands' conductivity masses, averaged over each edge's carriers at 300 K", "program": "The DFT code and BoltzTraP2 26.3.1"}, "notes": ["A carrier's mass is the harmonic mean over directions.", "The distance to the next band is the least at one k-point, among the states within 0.1 eV of the edge.", "Coordinates of k are in the reciprocal axes of the conventional cell.", "The remaining notes are on the crystal's structure and ground state.", "In our tests on oxides and fluorides of Cu or Ag that is beyond divalent, the gap in r²SCAN was typically 45 to 65% narrower than HSE06's, which may itself be too wide."], "caution": "Some of these results are doubtful; see the notes after them.", "structure": {"cell": {"a": 7.119, "b": 8.535, "c": 10.438}, "sites": [["Cs", "4e", 0, 0.25, 0.6497], ["Ag", "4a", 0, 0, 0], ["Cd", "4c", 0.25, 0.25, 0.25], ["F", "4e", 0, 0.25, 0.1161], ["F", "4e", 0, 0.25, 0.3714], ["F", "16j", 0.1911, 0.0202, 0.869]], "relaxed_in": "r²SCAN", "starting_structure": "a calculated one from the Alexandria database"}, "values": {"electron_mass_mₑ": 1.7, "electron_masses_by_direction_mₑ": {"along c": 1.1, "along a": 1.5, "along b": 7.8}, "electron_density_of_states_mass_mₑ": 2.0, "effective_density_of_conduction_states_at_300_K_per_cm3": 7.2e+19, "conduction_bottom_at": "zone-boundary point k = (0, 0, 1)", "distance_to_the_next_conduction_band_eV": 0.42, "hole_mass_mₑ": 3.3, "hole_masses_by_direction_mₑ": {"along b": 1.9, "along c": 4.5, "along a": 6.4}, "hole_density_of_states_mass_mₑ": 3.2, "effective_density_of_valence_states_at_300_K_per_cm3": 1.5e+20, "valence_top_at": "Γ", "distance_to_the_next_valence_band_eV": 0.28}, "ground_state": {"method": "r²SCAN", "program": "dft", "energy_above_hull_meV_per_atom": 72, "magnetic_order": "none"}, "notes_on_the_results": {"notes": ["The gap of these bands, 1.00 eV, is well under HSE06's with spin–orbit coupling, 2.54, so their edges may be other states than the real ones, or have other shapes."], "on_the_method": {"known_error": "We have no test on bands as narrow as its holes', whose masses depend strongly on the functional, and whose real carriers often hop as small polarons."}}, "run_times": {"this_property": ["r²SCAN single point with band energies, 5 runs (18 atoms, 75 k-points): from 12 s (bands at 34 k-points) to 34 s (bands at 215 k-points) on 16 vCPUs (Intel Xeon), summing to 2.1 min.", "BoltzTraP2, band interpolation and Boltzmann transport (18 atoms, 4 bands, 327 irreducible k-points): 4 s on 4 vCPUs (AMD EPYC).", "Together these used 34 vCPU-minutes."]}}